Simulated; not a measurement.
{"formula": "Cs2U2NpSe6", "space_group": "C2/m", "property": "effective masses", "method": {"name": "r²SCAN+rVV10 without spin–orbit coupling or phonons, as the bare bands' conductivity masses, averaged over each edge's carriers at 300 K", "program": "The DFT code and BoltzTraP2 26.3.1", "known_error": "Our tests don't cover masses that fail their checks, or that are from a gap under 0.1 eV."}, "notes": ["Values are capped at 50 mₑ. A heavier mass is only rough, and the interpolation's noise can make it far too light.", "In reality an actinide's 5f bands are much changed by spin–orbit coupling and by correlation, which are left out, so the figures for any edge that is made of them are only a rough guide.", "The remaining notes are on the crystal's structure and ground state.", "A partly filled 5f shell has several states in r²SCAN, and a calculation can end in one that is up to 0.1 eV per atom above the lowest, with another gap and another ranking of the magnetic orders.", "The ground state's moments on uranium and neptunium are the spins alone, without the orbital moments that spin–orbit coupling brings. The real moments on uranium and neptunium, and their order, may be quite different, or they may vanish.", "r²SCAN puts the filled 5f levels of uranium and neptunium too high and the empty ones too low, so the real gap may be much wider than r²SCAN's.", "r²SCAN+rVV10 can choose the wrong magnetic order, or give one to a crystal that really has none."], "caution": "Some of these results are doubtful; see the notes after them.", "values": {"electron_mass_mₑ": null, "hole_mass_mₑ": null}, "structure": {"cell": {"a": 7.393, "b": 12.708, "c": 8.802, "beta": 106.1}, "sites": [["Cs", "4g", 0, 0.1658, 0], ["U", "4h", 0, 0.3337, 0.5], ["Np", "2c", 0, 0, 0.5], ["Se", "4i", 0.277, 0, 0.3154], ["Se", "8j", 0.2279, 0.1692, 0.6856]], "relaxed_in": "r²SCAN+rVV10", "starting_structure": "a calculated one from the Alexandria database"}, "ground_state": {"method": "r²SCAN+rVV10", "program": "dft", "energy_above_hull_meV_per_atom": 0, "magnetic_order": "ferromagnetic", "kind_of_order_is_decided_in_this_method": false}, "notes_on_the_results": {"notes": ["Carrier masses, by BoltzTraP2 on the DFT code's bands in r²SCAN+rVV10 without spin–orbit coupling, whose gap is 0.05 eV. They are averaged over the carriers in all of a band edge's valleys at 300 K, with one relaxation time. Below, k is in the reciprocal axes of the conventional cell. The figures in these notes are only a guide, and aren't given as values.", "Electrons, whose edge lies at the zone-boundary point k = (0.5, 0.5, 0): 0.36 mₑ along b, 1.00 along a and 40.9 normal to the ab plane, with a harmonic mean of 0.79. Their density-of-states mass, that of one band with both spins which would hold as many carriers as all their valleys do, is 1.55 mₑ. At the edge's own wavevector, the next band of its spin lies 0.88 eV higher. Among the states within 0.1 eV of the edge, that vertical distance falls to about 0.57 eV. The other spin's edge lies about 1.11 eV higher.", "Holes, whose edge lies at a point near k = (0.21, 0.83, 0.17): 1.40 mₑ along b, 4.69 along a and 76 normal to the ab plane, with a harmonic mean of 3.19. Their density-of-states mass, that of one band with both spins which would hold as many carriers as all their valleys do, is 5.73 mₑ. At the edge's own wavevector, the next band of its spin lies 0.25 eV lower. Among the states within 0.1 eV of the edge, that vertical distance falls to about 0.13 eV. The other spin's edge lies about 1.89 eV lower.", "With a gap under 0.1 eV the masses are unsure, since a slight error in the levels could close it, or change a light mass greatly.", "The remaining notes are on the crystal's structure and ground state.", "The magnetic order is undecided, since the states that were compared may fill their orbitals differently."]}, "run_times": {"this_property": ["r²SCAN+rVV10 single point with band energies, 5 runs (11 atoms, 245 k-points, spin-polarised): from 7.3 min (bands at 55 k-points) to 28 min (bands at 1 k-point) on 16 vCPUs, summing to 97 min.", "r²SCAN+rVV10 single point with band energies, 4 runs (11 atoms, 245 k-points, spin-polarised): from 11 min (bands at 297 k-points) to 16 min (bands at 320 k-points) on 32 vCPUs (Intel Xeon), summing to 53 min.", "BoltzTraP2, band interpolation and Boltzmann transport (11 atoms, 6 bands, 613 irreducible k-points): 42 s on 4 vCPUs (AMD EPYC).", "Together these used 54 vCPU-hours."]}}